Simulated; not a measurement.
{"subject": "A step of wet etching: the Si–N bond of Si(NH₂)(OH)₂–NHSiH₃, attacked in water by H₃O⁺ (hydrolysis), with 3 further water molecules", "context": "The cluster is a free molecule that stands for one site of silicon nitride, with no lattice to hold it. The etchant is met in acid baths. Clusters and etchants are crossed systematically, so this needn't be a workable etch, and one step's rate isn't a film's etch rate.", "cluster_smiles": "N[Si:1](O)(O)[NH:2][SiH3]", "etchant_smiles": "[OH3+:3]", "numbered_atoms": "1 is the centre, 2 leaves it, and 3 or an atom like it attacks. Protons on N, O, S and halogens are free to move, so the names are of the starting forms.", "total_charge": 1, "method": {"search": "A learned potential (OrbMol-v2), with a correction for the solvent that we fitted to DFT, searched at random for the complexes, intermediates and saddles, with protons passing directly or by way of the other molecules. It kept only paths on which the named etchant breaks the named bond, though a water may bind the centre too, and which leave the cluster's other bonds whole. So an attack by another of the molecules, on another bond or on a capping group may be faster. Most of that search ran on a quicker network that we taught to copy the potential, which then refined the lowest. All structures are closed shells, so no path by way of radicals, or of the solid's own electrons and holes, was searched.", "structures_and_vibrations": "B3LYP-D4 in PySCF, in a C-PCM continuum of water with SMD's radii (but at least 2 Å for metals), then converged the lowest candidates, followed each saddle downhill to both its ends by relaxations in short steps, and gave the vibrations, by differences of its forces. Its basis is def2-SVP on H to F, and def2-TZVP on heavier atoms without the main groups' f functions, with diffuse functions on N, chalcogens and halogens. Every structure, vibration and energy here is from DFT or beyond. ", "energies": "Final energies are single points by PySCF, in the def2-TZVPD basis with density fitting, in SMD's continuum of water at 25 °C, with SMD18's radii for Br and I and at least 2 Å for each metal. Elements past Kr have def2's scalar-relativistic core potentials, and there is no other relativity, no spin–orbit coupling and no counterpoise correction. The second continuum is C-PCM, with 1.2 times the van der Waals radii (1.32 Å for H, and at least 2.4 Å for metals) and no surface tensions. The values in a vacuum are on the same structures. There most ions with two or more negative charges don't bind their last electrons, which only the basis holds in. CCSD(T) is a composite estimate of its basis limit in a vacuum, with ωB97M-V's solvation energy added: Hartree–Fock in quadruple zeta, MP2's correlation extrapolated from triple and quadruple zeta (both by PySCF), and Psi4's DLPNO-CCSD(T) less its local MP2 in triple zeta, with its normal cut-offs, but for a tight one on pairs and looser ones on triples. The bases are jun-cc-pV(n+d)Z for H, B to F and Al to Cl, cc-pwCVnZ for the d block, and aug-cc-pwCVnZ less its highest diffuse shell for the heavier p block, with core potentials from Cu on. The d block's outer cores and the heavier p block's d shells are correlated, and other cores are frozen. On 14 small reactions of ours, the local approximation was 0.014 eV (0.6% of their mean size) from canonical CCSD(T) on average, and at most 0.04 eV (3%), and bound every complex a little too weakly.", "charges_and_bond_orders": "Charges, Wiberg's bond orders (both in intrinsic atomic orbitals) and frontier levels are ωB97M-V's in SMD. Atoms are numbered by their lines in that point's own structure, and angles are in degrees.", "free_energies": "A free energy adds to each method's energy the zero-point and thermal terms of a rigid rotor and harmonic oscillator, with Grimme's free-rotor entropy for soft modes, at 1 mol/L. Each state is the lowest arrangement that was found for it, with no symmetry number or entropy of conformers, so values are for one bond. Changes of conformer and of hydrogen bonds, the moves of protons away from an intermediate's centre or within the reactants' and products' complexes, and a metal's uptake of water are all taken to be fast.", "barriers_and_rates": "The barrier is the largest rise in free energy along the path, from the separate reactants, their complex, or any intermediate that is reached before that rise's top. B3LYP-D4, with estimated thermal terms, judges which minima off the path are so reached. But where such a minimum seemed deep enough to raise the barrier, and its way in lay within about 30 kJ/mol of that top, ωB97M-V at 25 °C settles it for all methods. Every method's barrier is along the path that is lowest by ωB97M-V, which needn't be its own lowest. Rates are Eyring's, with no tunnelling or recrossing. The continuum is that of pure water at 25 °C at every temperature, which is a rough stand-in for a hot or concentrated bath, and its own entropy is counted in the energy. Bringing molecules together costs a gas's entropy here, so a barrier from the separate reactants probably grows too fast with temperature, by roughly 15 kJ/mol in 100 K, and these rates give no reliable activation energy."}, "known_errors": "These calculations missed their check against measurements, in every method. On 31 measured rates of molecules in water, ωB97M-V's barriers are 13 kJ/mol (17%) off on average, which is over a hundredfold in rate. It orders 49 of 53 clearly different pairs of molecules' rates rightly, but its differences are about as far off as the measured ones are large. Against 19 etch rates of Si, Ge and their compounds, each taken as one site's barrier, it's 27 kJ/mol (30%) off, and orders only 16 of 21 clear pairs rightly, so it doesn't predict selectivities. Its 22 activation energies are 30 kJ/mol (51%) too low on average. No molecule tested an oxidation, fluoride's attack on Si, or any bond of Si or Ge but Si–O, and nothing tested HfO₂, ZrO₂, a low-k film or any III–V compound but AlN. For Si–N bonds, ωB97M-V's barriers are 38 kJ/mol (40%) too low on average against six etch rates of silicon nitride, and they wrongly make it faster than silica in dilute HF. Water's own path also runs in such a bath, so a barrier above water's doesn't mean that this etchant slows the step. In our own tests, three new searches in place of the one, with an earlier and less thorough way of following them up, moved 102 barriers by 4 kJ/mol (6%) on average, 13 of them by over 10, and by at most 26. Converging and vibrating the structures again in a triple-zeta basis on every atom moved 21 smaller cases' barriers by 1.2 kJ/mol (1.4%) on average, and by at most 4. The forces leave out the grid's response. Adding it, on a finer grid, moved 34 structures' free energies by 0.3 kJ/mol on average (0.4% of a typical barrier), and by at most 3.", "separate_reactants": {"about": "The zero of every level is the cluster alone at 1 mol/L, and the etchant together with its waters at 1 mol/L, each in the continuum.", "cluster": {"centre": "Si2", "centre's_charge": 1.86, "centre's_neighbours": [{"atoms": "Si2–N5", "group": "NH(Si), which leaves", "length_ang": 1.712, "bond_order": 0.77, "charge": -1.21, "hydrogen_bonds_accepted": 0}, {"atoms": "Si2–N1", "group": "NH₂", "length_ang": 1.702, "bond_order": 0.82, "charge": -1.06, "hydrogen_bonds_accepted": 0, "angle_from_the_leaving_atom": 106}, {"atoms": "Si2–O3", "group": "OH", "length_ang": 1.654, "bond_order": 0.73, "charge": -0.92, "hydrogen_bonds_accepted": 0, "angle_from_the_leaving_atom": 109}, {"atoms": "Si2–O4", "group": "OH", "length_ang": 1.652, "bond_order": 0.73, "charge": -0.92, "hydrogen_bonds_accepted": 0, "angle_from_the_leaving_atom": 116}], "highest_filled_eV": -9.801, "lowest_empty_eV": 0.714}, "etchant_with_its_waters": {"molecules": "H₃O⁺ + 3 H₂O", "highest_filled_eV": -12.24, "imaginary_modes_counted_as_real_per_cm": ["30i"]}}, "mechanism": "associative: the centre takes a new group, and the bond breaks afterwards", "lowest_path_found": [{"point": "the reactants' complex", "molecules": "Si₂H₉N₂O₂⁺ + 4 H₂O", "free_energy_at_25_C_kJ_per_mol": {"ωB97M-V": -11.3, "PBE0-D3(BJ)": -16.9, "r²SCAN-D4": -16.3, "LC-ωPBE-D3(BJ)": -9.4, "CCSD(T)": -12.5, "ωB97M-V in C-PCM": -20.2}, "energy_without_thermal_terms_by_ωB97M-V_kJ_per_mol": -87.6, "centre": "Si2", "centre's_charge": 1.89, "centre's_neighbours": [{"atoms": "Si2–N5", "group": "NH(Si), which leaves", "length_ang": 1.688, "bond_order": 0.83, "charge": -1.2, "hydrogen_bonds_accepted": 0}, {"atoms": "Si2–N1", "group": "NH₃", "length_ang": 1.843, "bond_order": 0.52, "charge": -0.81, "hydrogen_bonds_accepted": 0, "angle_from_the_leaving_atom": 109}, {"atoms": "Si2–O3", "group": "OH", "length_ang": 1.615, "bond_order": 0.81, "charge": -0.93, "hydrogen_bonds_accepted": 0, "angle_from_the_leaving_atom": 109}, {"atoms": "Si2–O4", "group": "OH", "length_ang": 1.614, "bond_order": 0.82, "charge": -0.92, "hydrogen_bonds_accepted": 0, "angle_from_the_leaving_atom": 111}]}, {"point": "saddle 1", "what": "Between the two ends of its descents, Si2–O8 forms.", "unstable_mode_per_cm": "50i", "that_mode_mostly_changes": ["Si2–O8"], "free_energy_at_25_C_kJ_per_mol": {"ωB97M-V": 4.7, "PBE0-D3(BJ)": 8.8, "r²SCAN-D4": 4.3, "LC-ωPBE-D3(BJ)": 10.1, "CCSD(T)": 6.6, "ωB97M-V in C-PCM": -4.5}, "energy_without_thermal_terms_by_ωB97M-V_kJ_per_mol": -69.3, "centre": "Si2", "centre's_charge": 1.87, "centre's_neighbours": [{"atoms": "Si2–N5", "group": "NH(Si), which leaves", "length_ang": 1.697, "bond_order": 0.82, "charge": -1.2, "hydrogen_bonds_accepted": 0}, {"atoms": "Si2–N1", "group": "NH₃", "length_ang": 1.87, "bond_order": 0.51, "charge": -0.78, "hydrogen_bonds_accepted": 0, "angle_from_the_leaving_atom": 100}, {"atoms": "Si2–O3", "group": "OH", "length_ang": 1.62, "bond_order": 0.8, "charge": -0.93, "hydrogen_bonds_accepted": 0, "angle_from_the_leaving_atom": 119}, {"atoms": "Si2–O4", "group": "OH", "length_ang": 1.619, "bond_order": 0.8, "charge": -0.93, "hydrogen_bonds_accepted": 0, "angle_from_the_leaving_atom": 116}, {"atoms": "Si2–O8", "group": "OH₂", "length_ang": 2.695, "bond_order": 0.09, "charge": -0.75, "hydrogen_bonds_accepted": 0, "angle_from_the_leaving_atom": 79}]}, {"point": "intermediate 1", "what": "an adduct", "molecules": "Si₂H₁₁N₂O₃⁺ + 3 H₂O", "free_energy_at_25_C_kJ_per_mol": {"ωB97M-V": -7.2, "PBE0-D3(BJ)": -6.0, "r²SCAN-D4": -10.0, "LC-ωPBE-D3(BJ)": -8.1, "CCSD(T)": -5.5, "ωB97M-V in C-PCM": -11.0}, "energy_without_thermal_terms_by_ωB97M-V_kJ_per_mol": -93.1, "centre": "Si2", "centre's_charge": 1.82, "centre's_neighbours": [{"atoms": "Si2–N5", "group": "NH(Si), which leaves", "length_ang": 1.738, "bond_order": 0.74, "charge": -1.18, "hydrogen_bonds_accepted": 1}, {"atoms": "Si2–N1", "group": "NH₃", "length_ang": 1.937, "bond_order": 0.46, "charge": -0.77, "hydrogen_bonds_accepted": 0, "angle_from_the_leaving_atom": 93}, {"atoms": "Si2–O3", "group": "OH", "length_ang": 1.654, "bond_order": 0.74, "charge": -0.92, "hydrogen_bonds_accepted": 0, "angle_from_the_leaving_atom": 121}, {"atoms": "Si2–O4", "group": "OH", "length_ang": 1.661, "bond_order": 0.73, "charge": -0.91, "hydrogen_bonds_accepted": 0, "angle_from_the_leaving_atom": 119}, {"atoms": "Si2–O10", "group": "OH₂", "length_ang": 1.897, "bond_order": 0.41, "charge": -0.7, "hydrogen_bonds_accepted": 0, "angle_from_the_leaving_atom": 88}]}, {"point": "saddle 2", "what": "Between the two ends of its descents, H23 moves from O10 to O8.", "unstable_mode_per_cm": "469i", "that_mode_mostly_changes": ["O10–H23", "O8–H23"], "free_energy_at_25_C_kJ_per_mol": {"ωB97M-V": -4.1, "PBE0-D3(BJ)": -9.2, "r²SCAN-D4": -14.7, "LC-ωPBE-D3(BJ)": -8.5, "CCSD(T)": 0.6, "ωB97M-V in C-PCM": -3.7}, "energy_without_thermal_terms_by_ωB97M-V_kJ_per_mol": -79.7, "note": "By ωB97M-V, with the thermal terms, it lies under a neighbouring minimum, and so is no barrier from that side.", "centre": "Si2", "centre's_charge": 1.82, "centre's_neighbours": [{"atoms": "Si2–N5", "group": "NH(Si), which leaves", "length_ang": 1.724, "bond_order": 0.77, "charge": -1.19, "hydrogen_bonds_accepted": 0}, {"atoms": "Si2–N1", "group": "NH₃", "length_ang": 1.966, "bond_order": 0.43, "charge": -0.76, "hydrogen_bonds_accepted": 0, "angle_from_the_leaving_atom": 91}, {"atoms": "Si2–O3", "group": "OH", "length_ang": 1.668, "bond_order": 0.72, "charge": -0.91, "hydrogen_bonds_accepted": 0, "angle_from_the_leaving_atom": 121}, {"atoms": "Si2–O4", "group": "OH", "length_ang": 1.681, "bond_order": 0.67, "charge": -0.89, "hydrogen_bonds_accepted": 1, "angle_from_the_leaving_atom": 120}, {"atoms": "Si2–O10", "group": "OH", "length_ang": 1.821, "bond_order": 0.48, "charge": -0.78, "hydrogen_bonds_accepted": 1, "angle_from_the_leaving_atom": 93}], "other_changing_bonds": [{"atoms": "O8–H23", "length_ang": 1.18, "bond_order": 0.44}, {"atoms": "O10–H23", "length_ang": 1.23, "bond_order": 0.39}]}, {"point": "intermediate 2", "what": "an adduct", "molecules": "Si₂H₁₀N₂O₃ + H₃O⁺ + 2 H₂O", "free_energy_at_25_C_kJ_per_mol": {"ωB97M-V": 7.3, "PBE0-D3(BJ)": 4.8, "r²SCAN-D4": -1.6, "LC-ωPBE-D3(BJ)": 6.0, "CCSD(T)": 10.3, "ωB97M-V in C-PCM": 9.0}, "energy_without_thermal_terms_by_ωB97M-V_kJ_per_mol": -81.8, "centre": "Si2", "centre's_charge": 1.81, "centre's_neighbours": [{"atoms": "Si2–N5", "group": "NH(Si), which leaves", "length_ang": 1.753, "bond_order": 0.71, "charge": -1.18, "hydrogen_bonds_accepted": 1}, {"atoms": "Si2–N1", "group": "NH₃", "length_ang": 1.984, "bond_order": 0.42, "charge": -0.76, "hydrogen_bonds_accepted": 0, "angle_from_the_leaving_atom": 90}, {"atoms": "Si2–O3", "group": "OH", "length_ang": 1.668, "bond_order": 0.73, "charge": -0.92, "hydrogen_bonds_accepted": 0, "angle_from_the_leaving_atom": 120}, {"atoms": "Si2–O4", "group": "OH", "length_ang": 1.676, "bond_order": 0.71, "charge": -0.92, "hydrogen_bonds_accepted": 0, "angle_from_the_leaving_atom": 121}, {"atoms": "Si2–O10", "group": "OH", "length_ang": 1.79, "bond_order": 0.53, "charge": -0.83, "hydrogen_bonds_accepted": 1, "angle_from_the_leaving_atom": 89}]}, {"point": "saddle 3", "what": "Between the two ends of its descents, H19 moves from O7 to N5.", "unstable_mode_per_cm": "917i", "that_mode_mostly_changes": ["N5–H19", "O7–H19"], "free_energy_at_25_C_kJ_per_mol": {"ωB97M-V": 7.8, "PBE0-D3(BJ)": 0.2, "r²SCAN-D4": -6.4, "LC-ωPBE-D3(BJ)": 2.8, "CCSD(T)": 11.8, "ωB97M-V in C-PCM": 4.6}, "energy_without_thermal_terms_by_ωB97M-V_kJ_per_mol": -77.0, "centre": "Si2", "centre's_charge": 1.83, "centre's_neighbours": [{"atoms": "Si2–N5", "group": "NH(Si), which leaves", "length_ang": 1.805, "bond_order": 0.61, "charge": -1.08, "hydrogen_bonds_accepted": 1}, {"atoms": "Si2–N1", "group": "NH₃", "length_ang": 1.98, "bond_order": 0.43, "charge": -0.76, "hydrogen_bonds_accepted": 0, "angle_from_the_leaving_atom": 89}, {"atoms": "Si2–O3", "group": "OH", "length_ang": 1.739, "bond_order": 0.6, "charge": -0.88, "hydrogen_bonds_accepted": 1, "angle_from_the_leaving_atom": 88}, {"atoms": "Si2–O4", "group": "OH", "length_ang": 1.665, "bond_order": 0.74, "charge": -0.9, "hydrogen_bonds_accepted": 0, "angle_from_the_leaving_atom": 120}, {"atoms": "Si2–O10", "group": "OH", "length_ang": 1.682, "bond_order": 0.7, "charge": -0.88, "hydrogen_bonds_accepted": 1, "angle_from_the_leaving_atom": 117}], "other_changing_bonds": [{"atoms": "N5–H19", "length_ang": 1.339, "bond_order": 0.39}, {"atoms": "O7–H19", "length_ang": 1.192, "bond_order": 0.45}]}, {"point": "intermediate 3", "what": "an adduct", "molecules": "Si₂H₁₁N₂O₃⁺ + 3 H₂O", "free_energy_at_25_C_kJ_per_mol": {"ωB97M-V": -40.0, "PBE0-D3(BJ)": -36.1, "r²SCAN-D4": -42.0, "LC-ωPBE-D3(BJ)": -39.3, "CCSD(T)": -41.1, "ωB97M-V in C-PCM": -43.6}, "energy_without_thermal_terms_by_ωB97M-V_kJ_per_mol": -128.1, "centre": "Si2", "centre's_charge": 1.84, "centre's_neighbours": [{"atoms": "Si2–N5", "group": "NH₂(Si), which leaves", "length_ang": 1.997, "bond_order": 0.42, "charge": -0.93, "hydrogen_bonds_accepted": 0}, {"atoms": "Si2–N1", "group": "NH₃", "length_ang": 1.95, "bond_order": 0.45, "charge": -0.76, "hydrogen_bonds_accepted": 0, "angle_from_the_leaving_atom": 177}, {"atoms": "Si2–O3", "group": "OH", "length_ang": 1.649, "bond_order": 0.75, "charge": -0.93, "hydrogen_bonds_accepted": 0, "angle_from_the_leaving_atom": 93}, {"atoms": "Si2–O4", "group": "OH", "length_ang": 1.665, "bond_order": 0.71, "charge": -0.91, "hydrogen_bonds_accepted": 0, "angle_from_the_leaving_atom": 85}, {"atoms": "Si2–O10", "group": "OH", "length_ang": 1.644, "bond_order": 0.75, "charge": -0.94, "hydrogen_bonds_accepted": 0, "angle_from_the_leaving_atom": 93}], "imaginary_modes_counted_as_real_per_cm": ["39i"]}, {"point": "saddle 4", "what": "Between the two ends of its descents, Si2–N5 breaks.", "unstable_mode_per_cm": "39i", "that_mode_mostly_changes": ["Si2–N5"], "free_energy_at_25_C_kJ_per_mol": {"ωB97M-V": -28.1, "PBE0-D3(BJ)": -25.9, "r²SCAN-D4": -32.8, "LC-ωPBE-D3(BJ)": -24.8, "CCSD(T)": -25.5, "ωB97M-V in C-PCM": -33.5}, "energy_without_thermal_terms_by_ωB97M-V_kJ_per_mol": -99.3, "centre": "Si2", "centre's_charge": 1.91, "centre's_neighbours": [{"atoms": "Si2–N5", "group": "NH₂(Si), which leaves", "length_ang": 2.854, "bond_order": 0.09, "charge": -1.01, "hydrogen_bonds_accepted": 0}, {"atoms": "Si2–N1", "group": "NH₃", "length_ang": 1.857, "bond_order": 0.51, "charge": -0.78, "hydrogen_bonds_accepted": 0, "angle_from_the_leaving_atom": 174}, {"atoms": "Si2–O3", "group": "OH", "length_ang": 1.609, "bond_order": 0.81, "charge": -0.93, "hydrogen_bonds_accepted": 0, "angle_from_the_leaving_atom": 82}, {"atoms": "Si2–O4", "group": "OH", "length_ang": 1.629, "bond_order": 0.77, "charge": -0.9, "hydrogen_bonds_accepted": 0, "angle_from_the_leaving_atom": 79}, {"atoms": "Si2–O10", "group": "OH", "length_ang": 1.607, "bond_order": 0.83, "charge": -0.93, "hydrogen_bonds_accepted": 0, "angle_from_the_leaving_atom": 83}]}, {"point": "the products' complex", "molecules": "SiH₇NO₄ + SiH₆N⁺ + 2 H₂O", "free_energy_at_25_C_kJ_per_mol": {"ωB97M-V": -54.0, "PBE0-D3(BJ)": -53.3, "r²SCAN-D4": -58.6, "LC-ωPBE-D3(BJ)": -54.5, "CCSD(T)": -54.4, "ωB97M-V in C-PCM": -59.4}, "energy_without_thermal_terms_by_ωB97M-V_kJ_per_mol": -142.0, "centre": "Si2", "centre's_charge": 1.86, "centre's_neighbours": [{"atoms": "Si2–N5", "group": "NH₃(Si), which leaves", "length_ang": 3.928, "bond_order": 0, "charge": -0.8, "hydrogen_bonds_accepted": 0}, {"atoms": "Si2–N1", "group": "NH₃", "length_ang": 1.98, "bond_order": 0.41, "charge": -0.76, "hydrogen_bonds_accepted": 0}, {"atoms": "Si2–O3", "group": "OH", "length_ang": 1.728, "bond_order": 0.63, "charge": -0.95, "hydrogen_bonds_accepted": 0}, {"atoms": "Si2–O4", "group": "OH", "length_ang": 1.676, "bond_order": 0.71, "charge": -0.92, "hydrogen_bonds_accepted": 0}, {"atoms": "Si2–O7", "group": "OH", "length_ang": 1.687, "bond_order": 0.67, "charge": -0.89, "hydrogen_bonds_accepted": 1}, {"atoms": "Si2–O10", "group": "OH", "length_ang": 1.688, "bond_order": 0.66, "charge": -0.89, "hydrogen_bonds_accepted": 1}]}], "barrier": {"at_25_C_kJ_per_mol": {"ωB97M-V": 19.1, "PBE0-D3(BJ)": 25.7, "r²SCAN-D4": 20.6, "LC-ωPBE-D3(BJ)": 19.4, "CCSD(T)": 24.3, "ωB97M-V in C-PCM": 29.3}, "range_over_the_methods_kJ_per_mol": 10.2, "that_range_as_percent_of_ωB97M-V's_barrier": 54, "by_ωB97M-V_it_runs": "from the reactants' complex to saddle 3", "its_parts_by_ωB97M-V_kJ_per_mol": {"energy_in_a_vacuum": 28.7, "the_continuum": -18.1, "zero_point_energy": 0.1, "thermal_enthalpy": -6.2, "minus_T_times_entropy": 14.6}, "the_same_rise_by_the_structures'_B3LYP-D4_kJ_per_mol": 37.9}, "rates": [{"celsius": 25, "barrier_by_ωB97M-V_kJ_per_mol": 19.1, "log10_of_the_rate_per_second_with_1_mol_per_L_of_etchant": {"ωB97M-V": 9.5, "PBE0-D3(BJ)": 8.3, "r²SCAN-D4": 9.2, "LC-ωPBE-D3(BJ)": 9.4, "CCSD(T)": 8.5, "ωB97M-V in C-PCM": 7.7}, "log10_of_the_dilute_rate_constant_from_the_separate_reactants_by_ωB97M-V_L_per_mol_s": "so high that the reactants' meeting would limit it"}, {"celsius": 80, "barrier_by_ωB97M-V_kJ_per_mol": 21.2, "log10_of_the_rate_per_second_with_1_mol_per_L_of_etchant": {"ωB97M-V": 9.7, "PBE0-D3(BJ)": 9.1, "r²SCAN-D4": 9.9, "LC-ωPBE-D3(BJ)": 9.8, "CCSD(T)": 9.0, "ωB97M-V in C-PCM": 8.3}}, {"celsius": 160, "barrier_by_ωB97M-V_kJ_per_mol": 39.4, "log10_of_the_rate_per_second_with_1_mol_per_L_of_etchant": {"ωB97M-V": 8.2, "PBE0-D3(BJ)": 8.8, "r²SCAN-D4": 9.4, "LC-ωPBE-D3(BJ)": 8.6, "CCSD(T)": 7.7, "ωB97M-V in C-PCM": 8.3}}], "net_reaction": {"about": "That bond's reaction with the neutral reagent, between separate molecules in the continuum with no explicit water, each at 1 mol/L but for water, which is pure. Against eight measured equilibria, ωB97M-V's net reactions are 28 kJ/mol (109%) too favourable for the four in which HF replaces a borate's OH, and 6 (47%) off on average for the rest.", "smiles": "N[Si](O)(O)N[SiH3] + O >> N[SiH3] + N[Si](O)(O)O", "free_energy_at_25_C_kJ_per_mol": {"ωB97M-V": -38.7, "PBE0-D3(BJ)": -35.5, "r²SCAN-D4": -41.0, "LC-ωPBE-D3(BJ)": -34.6, "CCSD(T)": -36.9, "ωB97M-V in C-PCM": -43.2}, "energy_without_thermal_terms_by_ωB97M-V_kJ_per_mol": -22.3}, "other_saddles_or_held_points": {"about": "These are the structures' own B3LYP-D4 energies, with no thermal terms, above the reactants' complex. None is on the paths above.", "list": [{"between": ["intermediate 3", "intermediate 1"], "is_a_saddle": true, "energy_kJ_per_mol": 43.8, "changing_bonds_ang": ["N–H 1.76", "O–H 1.19", "O–H 1.23", "O–H 1.03", "O–H 1.55"]}]}, "starts_in_the_search": 11112, "series": ["Si–NHSiH₃, with NH₂ or OH on the centre, in which what changes is the number of OH groups on the centre", "Si(NH₂)(OH)₂–NHSiH₃ with each etchant"], "structures_ang": {"the separate cluster": ["N 1.125 -1.254 0.279", "Si 0.935 0.319 -0.343", "O 1.594 0.679 -1.817", "O 1.819 1.352 0.594", "N -0.753 0.600 -0.397", "Si -1.995 -0.100 0.591", "H 2.022 -1.561 0.650", "H 0.606 -2.039 -0.111", "H 1.221 0.232 -2.591", "H 1.634 1.355 1.545", "H -1.071 1.319 -1.048", "H -1.664 -0.005 2.036", "H -2.218 -1.538 0.284", "H -3.253 0.641 0.328"], "the reactants' complex": ["N -1.505 -0.422 1.364", "Si -0.932 0.900 0.215", "O -0.812 0.157 -1.214", "O 0.414 1.463 0.907", "N -2.107 2.107 0.119", "Si -3.399 2.334 -1.028", "O 3.382 -0.737 -1.073", "O 0.565 -2.319 1.294", "O 0.896 -1.861 -1.464", "O 2.413 -0.204 1.444", "H -2.395 -0.843 1.069", "H -1.647 -0.078 2.322", "H -0.189 -0.612 -1.353", "H 1.180 0.865 1.139", "H -2.031 2.839 0.828", "H -3.894 1.008 -1.466", "H -4.482 3.092 -0.359", "H -2.965 3.092 -2.230", "H 3.594 0.045 -1.609", "H 3.086 0.065 2.087", "H 0.840 -2.428 -2.249", "H 2.888 -0.362 0.592", "H 1.285 -1.697 1.532", "H -0.797 -1.203 1.418", "H 0.643 -2.381 0.318", "H 1.816 -1.504 -1.445", "H 4.156 -1.317 -1.157"], "saddle 1": ["N -1.292 2.612 -1.470", "Si -0.820 0.960 -0.732", "O -0.224 0.249 -2.060", "O 0.254 1.435 0.382", "N -2.335 0.470 -0.147", "Si -2.842 -0.667 1.071", "O 2.272 -0.667 -2.033", "O -0.223 -1.465 0.280", "O 2.662 0.265 0.524", "O 1.831 -1.707 2.205", "H -1.996 2.533 -2.216", "H -0.477 3.074 -1.894", "H 0.698 -0.140 -2.067", "H 1.162 1.033 0.434", "H -3.127 0.966 -0.564", "H -2.981 -2.062 0.591", "H -1.967 -0.629 2.264", "H -4.200 -0.213 1.477", "H 2.542 -0.400 -1.122", "H 2.300 -2.555 2.268", "H 2.520 -0.440 1.201", "H 1.608 -1.471 3.120", "H 0.061 -2.016 -0.464", "H -1.673 3.267 -0.775", "H 0.473 -1.573 0.961", "H 3.433 0.776 0.813", "H 2.340 -1.634 -2.046"], "intermediate 1": ["N 0.107 0.698 2.826", "Si 0.018 -0.126 1.075", "O -1.090 -1.194 1.680", "O 1.638 -0.458 1.223", "N -0.480 1.353 0.310", "Si -1.586 1.469 -1.038", "O 1.996 2.068 -1.172", "O 1.865 -0.440 -2.241", "O -1.499 -3.149 -0.345", "O -0.074 -0.954 -0.629", "H 0.433 0.028 3.531", "H 0.754 1.494 2.863", "H -1.389 -1.932 1.116", "H 2.064 -0.944 0.503", "H -0.535 2.170 0.921", "H -2.167 2.835 -0.986", "H -2.688 0.479 -0.957", "H -0.901 1.301 -2.341", "H 2.018 0.498 -1.956", "H -0.506 -1.847 -0.711", "H -2.307 -3.245 -0.875", "H 0.667 -0.824 -1.320", "H 1.609 -0.390 -3.175", "H -0.805 1.039 3.148", "H 2.745 2.191 -0.570", "H 1.221 1.917 -0.585", "H -1.108 -4.037 -0.298"], "saddle 2": ["N -0.245 -0.467 2.870", "Si -0.353 -0.981 0.976", "O -0.848 -2.476 1.524", "O 1.295 -0.654 0.916", "N -1.482 0.286 0.670", "Si -2.193 0.783 -0.828", "O 1.896 2.031 0.546", "O 1.136 -0.758 -2.530", "O 1.720 1.723 -2.150", "O -0.335 -1.497 -0.770", "H 0.405 -1.076 3.376", "H 0.091 0.492 3.005", "H -0.945 -3.178 0.864", "H 1.774 -0.977 0.139", "H -1.792 0.841 1.467", "H -3.126 1.894 -0.510", "H -2.967 -0.302 -1.487", "H -1.198 1.278 -1.812", "H 1.166 2.562 0.898", "H -1.033 -2.074 -1.116", "H 0.974 2.255 -2.470", "H 1.963 -1.268 -2.507", "H 0.419 -1.129 -1.670", "H -1.145 -0.538 3.355", "H 1.767 1.900 -1.173", "H 1.677 1.103 0.794", "H 1.381 0.226 -2.376"], "intermediate 2": ["N -0.683 0.102 2.821", "Si -0.621 -0.527 0.940", "O 0.988 -0.837 1.247", "O -1.754 -1.660 1.431", "N -1.118 1.059 0.382", "Si -2.212 1.294 -0.959", "O 1.334 2.059 -0.876", "O 1.316 -0.200 -2.123", "O 2.978 -1.655 -0.723", "O -0.590 -1.076 -0.763", "H -0.050 0.888 2.999", "H -1.621 0.399 3.110", "H 1.541 -1.185 0.523", "H -2.133 -2.218 0.738", "H -1.245 1.770 1.103", "H -2.826 2.634 -0.773", "H -3.300 0.284 -1.004", "H -1.514 1.285 -2.266", "H 1.127 2.863 -1.378", "H -0.651 -2.030 -0.919", "H 3.861 -1.313 -0.507", "H 2.071 -0.731 -1.719", "H 0.465 -0.582 -1.615", "H -0.402 -0.646 3.462", "H 1.410 0.749 -1.753", "H 0.513 1.846 -0.367", "H 3.118 -2.572 -1.008"], "saddle 3": ["N -1.808 1.457 -1.036", "Si -0.852 -0.265 -0.832", "O 0.031 -1.743 -0.589", "O -2.246 -0.947 -1.437", "N -0.696 0.061 0.937", "Si -0.975 -1.297 2.066", "O 1.695 0.813 1.288", "O 2.640 -1.419 0.239", "O 1.810 2.509 -0.750", "O 0.285 0.440 -1.851", "H -1.255 2.268 -0.739", "H -2.693 1.490 -0.519", "H -0.021 -2.413 -1.286", "H -2.268 -1.915 -1.460", "H -1.231 0.875 1.254", "H -2.009 -2.219 1.552", "H 0.293 -2.008 2.317", "H -1.450 -0.675 3.326", "H 0.562 0.474 1.140", "H 1.836 1.538 0.608", "H 1.316 3.336 -0.636", "H 1.733 -1.665 -0.074", "H 2.213 0.015 0.960", "H -2.045 1.617 -2.020", "H 1.219 1.922 -1.274", "H 1.029 -0.144 -2.063", "H 2.888 -2.105 0.878"], "intermediate 3": ["N 0.753 1.375 2.887", "Si 0.706 0.507 1.142", "O 0.039 -0.814 1.869", "O 2.359 0.617 0.972", "N 0.767 -0.390 -0.641", "Si 1.687 0.457 -1.951", "O -1.603 1.513 -1.726", "O -1.338 -2.683 0.378", "O -2.412 -1.108 -1.665", "O -0.263 1.723 0.608", "H -0.194 1.461 3.270", "H 1.300 0.854 3.581", "H -0.396 -1.513 1.329", "H 2.882 1.078 1.642", "H -0.184 -0.613 -0.959", "H 3.075 -0.038 -1.895", "H 1.611 1.911 -1.728", "H 1.057 0.090 -3.238", "H 1.203 -1.308 -0.487", "H -0.745 1.659 -0.257", "H -2.222 -1.576 -2.492", "H -2.093 -1.708 -0.952", "H -1.995 -3.144 0.924", "H 1.138 2.325 2.854", "H -1.982 0.600 -1.729", "H -2.366 2.111 -1.738", "H -0.785 -3.390 0.005"], "saddle 4": ["N 1.149 1.874 2.811", "Si 0.991 1.073 1.142", "O 0.822 -0.482 1.522", "O 2.479 1.501 0.635", "N 0.961 0.028 -1.513", "Si 1.589 -1.596 -1.581", "O -2.154 1.251 -1.125", "O -1.452 -1.761 1.262", "O -2.472 -1.480 -1.298", "O -0.284 1.892 0.610", "H 0.312 1.725 3.388", "H 1.944 1.508 3.350", "H -0.057 -0.955 1.405", "H 2.752 1.246 -0.257", "H 1.423 0.712 -2.116", "H 1.740 -2.125 -2.966", "H 0.657 -2.479 -0.847", "H 2.929 -1.614 -0.946", "H -0.044 0.110 -1.676", "H -0.937 1.595 -0.090", "H -1.951 -1.933 -1.981", "H -3.380 -1.801 -1.418", "H -1.834 -1.685 0.356", "H 1.283 2.892 2.750", "H -2.303 0.285 -1.257", "H -2.034 1.618 -2.014", "H -2.129 -1.398 1.854"], "the products' complex": ["N -0.039 1.750 1.096", "Si 1.267 0.323 1.518", "O 2.334 -0.978 1.911", "O 1.833 1.408 2.663", "N -1.868 -1.232 -0.264", "Si -0.969 -2.410 -1.328", "O 1.775 0.508 -0.080", "O -1.991 1.256 -1.485", "O 0.565 1.445 -2.359", "O -0.091 -0.630 1.828", "H -0.608 1.982 1.915", "H 0.432 2.614 0.815", "H 3.280 -0.778 1.893", "H 2.538 1.061 3.229", "H -2.788 -1.577 0.039", "H 0.308 -1.749 -1.647", "H -0.793 -3.636 -0.529", "H -1.816 -2.622 -2.516", "H 2.458 -0.125 -0.346", "H -1.313 -1.008 0.598", "H 0.792 0.823 -3.066", "H -1.105 1.347 -1.924", "H -2.021 -0.306 -0.752", "H -0.693 1.516 0.342", "H -2.652 1.423 -2.174", "H 0.138 -1.504 2.181", "H 1.027 1.100 -1.556"]}, "run_times": ["search by a learned potential (OrbMol-v2) plus a model of solvation (27 atoms): 603 s on 32 vCPUs (AMD EPYC).", "convergence of saddles, with the descents to their ends, by B3LYP-D4 in C-PCM water, in PySCF, 5 runs (27 atoms): 447 to 759 s each on 8 vCPUs (AMD EPYC).", "relaxation of the lowest candidates by B3LYP-D4 in C-PCM water, in PySCF, 6 runs (27 atoms): 46 to 442 s each on 8 vCPUs (AMD EPYC, Intel Xeon).", "vibrations by B3LYP-D4 in C-PCM water, in PySCF, 10 runs (14 to 27 atoms): 113 to 914 s each on 16 vCPUs (AMD EPYC).", "search by a learned potential (OrbMol-v2) plus a model of solvation, 2 runs (13 to 14 atoms): 58 to 310 s each on 16 vCPUs (AMD EPYC).", "relaxation of the lowest candidates by B3LYP-D4 in C-PCM water, in PySCF, 5 runs (3 to 14 atoms): 17 to 165 s each on 4 vCPUs (AMD EPYC).", "vibrations by B3LYP-D4 in C-PCM water, in PySCF, 4 runs (3 to 13 atoms): 7 to 149 s each on 4 vCPUs (AMD EPYC, Intel Xeon).", "search by a learned potential (OrbMol-v2) plus a model of solvation, 3 runs (3 to 10 atoms): 10 to 237 s each on 4 vCPUs (AMD EPYC).", "def2-TZVPD single points in PySCF, in four functionals in SMD water, and in ωB97M-V also in C-PCM and a vacuum, 14 runs (3 to 27 atoms): 18 to 1,119 s each on 4 vCPUs (AMD EPYC, Intel Xeon)."]}